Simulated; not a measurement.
{"formula": "NbW5", "space_group": "Cmmm", "property": "surface energy and work function", "of": {"face": "(0 1 0)", "terminations": ["2 W, with 2 W at 1.57 Å beneath it as cut", "NbW, with 2 W at 1.61 Å beneath it as cut"]}, "method": {"name": "r²SCAN on a slab", "program": "dft", "known_error": "In our r²SCAN tests, work functions were 0.2 eV too low on average and up to 0.7 (37 faces of 16 crystals), and five elements' mean surface energies within 21% of measurement; compounds' are untested."}, "notes": ["The surface stress is rough: in our test on one face of a metal, it went from 0.8 to 1.9 N/m with the mesh and the thickness.", "The cut breaks 34.5 W–W (2.77 to 3.22 Å) and 24.6 Nb–W (2.77 to 3.17 Å) bonds per nm², for the two new faces together.", "The slab's two sides differ, so its energy and stress are their means, and any pair of numbers is in the order of the terminations.", "The slab is bare and stoichiometric. A learned potential (PET-OMat) chose its cut and starting positions, from which r²SCAN relaxed it, with its middle held. A reconstruction may have been missed, and no other thickness was tried.", "The values leave out spin–orbit coupling."], "structure": {"cell": {"a": 4.507, "b": 9.567, "c": 4.507}, "sites": [["Nb", "2a", 0, 0, 0], ["W", "2c", 0.5, 0, 0.5], ["W", "4i", 0, 0.3316, 0], ["W", "4j", 0, 0.1678, 0.5]], "relaxed_in": "r²SCAN", "starting_structure": "a calculated one from the Alexandria database", "slab": {"atoms": 18, "thickness_A": 14.3, "surface_cell": {"a": 4.51, "b": 4.51, "gamma": 90.0}}}, "values": {"mean_surface_energy_J_per_m2": 4.11, "work_function_eV": [4.08, 3.88], "mean_tensile_surface_stress_averaged_over_directions_N_per_m": 3.2, "outer_atoms_move_out_from_slab_middle_A": [{"W": -0.16}, {"Nb": 0.02, "W": -0.23}]}, "ground_state": {"method": "r²SCAN", "program": "dft", "energy_above_hull_meV_per_atom": 0, "magnetic_order": "none"}, "notes_on_the_results": {"notes": ["Another cut of this face gives 4.06 J/m², as the mean of its two sides.", "Another cut of this face gives 4.06 J/m²."]}, "run_times": {"this_property": ["The learned potential PET-OMat, first guess at the structure, which DFT may not use (6 atoms): 8 s on 4 vCPUs (Intel Xeon).", "The learned potential PET-OMat, screening and relaxations of candidate slabs, 4 runs (at most 112 atoms): from 27 s (1 face) to 1.9 min (14 faces) on 16 vCPUs, summing to 3.6 min.", "r²SCAN relaxation in a fixed cell, 6 runs (cell with vacuum): from 41 s (18 atoms, 64 k-points, 6 steps) to 2.8 min (36 atoms, 32 k-points, 8 steps) on 16 vCPUs (Intel Xeon), summing to 9.5 min.", "r²SCAN single point, 11 runs: from 11 s (6 atoms, 2,112 k-points) to 3.2 min (36 atoms, 72 k-points, cell with vacuum) on 16 vCPUs (Intel Xeon), summing to 14 min.", "r²SCAN single point (6 atoms, 2,016 k-points): 62 s on 4 vCPUs (Intel Xeon).", "Together these used 7.2 vCPU-hours.", "These runs were for 6 cuts of its faces together."]}}